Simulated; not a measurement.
{"formula": "C15H11NO2", "space_group": "P-1", "property": "electric field gradients and quadrupole couplings", "method": {"name": "r²SCAN+rVV10", "program": "dft", "known_error": "In our tests on 74 crystals, 83 quadrupole couplings of various elements lay typically 10% from the measured ones, and within 25% four times in five, though small ones can be far off."}, "notes": ["The gradients are for atoms at rest. Vzz is the tensor's principal value of largest size. A coupling is the size of eQVzz/h, for the isotope's tabulated quadrupole moment Q (Stone, IAEA, INDC(NDS)-0833, 2021). A site's number counts its element's sites in the structure's order.", "Our tests had no ²H, and no ¹⁴N in a molecule. Where water or a CH₃, NH₃ or NH₄ group turns, a measured coupling is an average, and can be far smaller.", "The remaining notes are on the crystal's structure and ground state.", "In a crystal of molecules, the gap in r²SCAN+rVV10 was typically 35 to 45% narrower than by G₀W₀ in our tests."], "values": {"sites": {"C1": {"Vzz_1e21_V_per_m2": 3.0, "asymmetry": 0.1}, "C2": {"Vzz_1e21_V_per_m2": 2.97, "asymmetry": 0.13}, "C3": {"Vzz_1e21_V_per_m2": 2.79, "asymmetry": 0.21}, "C4": {"Vzz_1e21_V_per_m2": 3.09, "asymmetry": 0.11}, "C5": {"Vzz_1e21_V_per_m2": 2.42, "asymmetry": 0.61}, "C6": {"Vzz_1e21_V_per_m2": 3.2, "asymmetry": 0.05}, "C7": {"Vzz_1e21_V_per_m2": 3.34, "asymmetry": 0.07}, "C8": {"Vzz_1e21_V_per_m2": 3.08, "asymmetry": 0.14}, "C9": {"Vzz_1e21_V_per_m2": 2.42, "asymmetry": 0.57}, "C10": {"Vzz_1e21_V_per_m2": 3.61, "asymmetry": 0.18}, "C11": {"Vzz_1e21_V_per_m2": 3.39, "asymmetry": 0.7}, "C12": {"Vzz_1e21_V_per_m2": 2.39, "asymmetry": 0.61}, "C13": {"Vzz_1e21_V_per_m2": 3.25, "asymmetry": 0.08}, "C14": {"Vzz_1e21_V_per_m2": 3.5, "asymmetry": 0.36}, "C15": {"Vzz_1e21_V_per_m2": 3.39, "asymmetry": 0.68}, "H1": {"Vzz_1e21_V_per_m2": 2.84, "asymmetry": 0.06, "isotope": "2H", "quadrupole_coupling_size_MHz": 0.196, "highest_NQR_line_MHz": 0.15}, "H2": {"Vzz_1e21_V_per_m2": 2.93, "asymmetry": 0.05, "isotope": "2H", "quadrupole_coupling_size_MHz": 0.202, "highest_NQR_line_MHz": 0.154}, "H3": {"Vzz_1e21_V_per_m2": 2.83, "asymmetry": 0.05, "isotope": "2H", "quadrupole_coupling_size_MHz": 0.195, "highest_NQR_line_MHz": 0.149}, "H4": {"Vzz_1e21_V_per_m2": 2.8, "asymmetry": 0.06, "isotope": "2H", "quadrupole_coupling_size_MHz": 0.194, "highest_NQR_line_MHz": 0.148}, "H5": {"Vzz_1e21_V_per_m2": 2.9, "asymmetry": 0.07, "isotope": "2H", "quadrupole_coupling_size_MHz": 0.201, "highest_NQR_line_MHz": 0.154}, "H6": {"Vzz_1e21_V_per_m2": 2.91, "asymmetry": 0.05, "isotope": "2H", "quadrupole_coupling_size_MHz": 0.201, "highest_NQR_line_MHz": 0.154}, "H7": {"Vzz_1e21_V_per_m2": 2.79, "asymmetry": 0.05, "isotope": "2H", "quadrupole_coupling_size_MHz": 0.193, "highest_NQR_line_MHz": 0.147}, "H8": {"Vzz_1e21_V_per_m2": 2.92, "asymmetry": 0.05, "isotope": "2H", "quadrupole_coupling_size_MHz": 0.202, "highest_NQR_line_MHz": 0.154}, "H9": {"Vzz_1e21_V_per_m2": 2.89, "asymmetry": 0.04, "isotope": "2H", "quadrupole_coupling_size_MHz": 0.2, "highest_NQR_line_MHz": 0.152}, "H10": {"Vzz_1e21_V_per_m2": 2.74, "asymmetry": 0.06, "isotope": "2H", "quadrupole_coupling_size_MHz": 0.189, "highest_NQR_line_MHz": 0.145}, "H11": {"Vzz_1e21_V_per_m2": 2.7, "asymmetry": 0.04, "isotope": "2H", "quadrupole_coupling_size_MHz": 0.187, "highest_NQR_line_MHz": 0.142}, "O1": {"Vzz_1e21_V_per_m2": -15.7, "asymmetry": 0.09, "isotope": "17O", "quadrupole_coupling_size_MHz": 9.73, "highest_NQR_line_MHz": 2.91}, "O2": {"Vzz_1e21_V_per_m2": -15.6, "asymmetry": 0.06, "isotope": "17O", "quadrupole_coupling_size_MHz": 9.68, "highest_NQR_line_MHz": 2.9}, "N": {"Vzz_1e21_V_per_m2": -6.79, "asymmetry": 0.17, "Vzz_axis": "at 89° to its shortest bond (to C)", "isotope": "14N", "quadrupole_coupling_size_MHz": 3.35, "highest_NQR_line_MHz": 2.66}}}, "structure": {"cell": {"a": 7.002, "b": 8.33, "c": 10.015, "alpha": 100.13, "beta": 97.53, "gamma": 105.98}, "sites": [["C", "2i", 0.0264, 0.0635, 0.2856], ["C", "2i", 0.0685, 0.7424, 0.4922], ["C", "2i", 0.1165, 0.3162, 0.4684], ["C", "2i", 0.1582, 0.9959, 0.6739], ["C", "2i", 0.1652, 0.2196, 0.3567], ["C", "2i", 0.1946, 0.4839, 0.8738], ["C", "2i", 0.1993, 0.6446, 0.8481], ["C", "2i", 0.2063, 0.899, 0.563], ["C", "2i", 0.2556, 0.4766, 0.0088], ["C", "2i", 0.263, 0.791, 0.9549], ["C", "2i", 0.2669, 0.3286, 0.0693], ["C", "2i", 0.3205, 0.6229, 0.1153], ["C", "2i", 0.3254, 0.7818, 0.0909], ["C", "2i", 0.3612, 0.289, 0.3096], ["C", "2i", 0.3756, 0.5716, 0.246], ["H", "2i", 0.0602, 0.9894, 0.1965], ["H", "2i", 0.1072, 0.6664, 0.4067], ["H", "2i", 0.145, 0.3695, 0.7913], ["H", "2i", 0.1525, 0.6567, 0.7437], ["H", "2i", 0.2241, 0.438, 0.5236], ["H", "2i", 0.2648, 0.1179, 0.7294], ["H", "2i", 0.2626, 0.9134, 0.9326], ["H", "2i", 0.3498, 0.9452, 0.531], ["H", "2i", 0.3764, 0.8952, 0.1743], ["H", "2i", 0.4122, 0.1859, 0.2582], ["H", "2i", 0.4786, 0.3678, 0.3971], ["O", "2i", 0.2257, 0.1789, 0.0128], ["O", "2i", 0.4404, 0.6604, 0.3618], ["N", "2i", 0.3389, 0.3949, 0.2108]], "relaxed_in": "r²SCAN+rVV10", "starting_structure": "a measured one from the Crystallography Open Database"}, "ground_state": {"method": "r²SCAN+rVV10", "program": "dft", "energy_above_hull_meV_per_atom": 185, "magnetic_order": "none"}, "notes_on_the_results": {"notes": ["By Löwdin's projections, N's p orbital along the axis of Vzz holds 1.54 electrons, and the two across it 1.19 each on average. These counts move charge from anions to cations, so they compare only between sites with like neighbours, and to about 0.03 electron. In our tests such counts followed large changes of a gradient, but not always those of about 10%."]}, "run_times": {"this_property": ["r²SCAN+rVV10 single point with electric field gradients (58 atoms, 80 k-points): 33 s on 16 vCPUs (Intel Xeon).", "r²SCAN+rVV10 single point (58 atoms, 80 k-points): 71 s on 16 vCPUs (Intel Xeon).", "Together these used 28 vCPU-minutes."]}}